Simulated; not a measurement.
{"formula": "Ba2CuF6", "space_group": "I4/mmm", "property": "vacancy", "of": {"defect": "Ba vacancy", "charge": 0}, "method": {"name": "r²SCAN supercell, relaxed in a fixed cell", "program": "dft", "known_error": "In 25 pure metals the vacancy's energy was 0.3 eV from the measured one on average and up to 1.1 eV off, and five vacancies other than O's in compounds with a gap were 0.2 to 1.1 eV too low; no alloy or metallic compound was checked, and of magnetic compounds only two oxides, whose O vacancies were 0.3 and 0.9 eV too high."}, "notes": ["Only the neutral defect was calculated, though in a crystal with a gap a charged one may cost less.", "The remaining notes are on the crystal's structure and ground state.", "A measured crystal that otherwise matches it is reported with a distortion to a lower symmetry, which the calculated one lacks.", "A real form can lie above another if it is made at high pressure or temperature. DFT can also misrank two forms, as r²SCAN puts rutile above anatase, and hcp Co above bcc.", "r²SCAN can choose the wrong magnetic order, or give one to a crystal that really has none."], "caution": "The crystal's structure or ground state is in some doubt; see the notes after the results.", "values": {"formation_energy_with_its_atom_put_in_its_element_eV": null, "element_as": null, "change_of_net_moment_muB": null}, "structure": {"cell": {"a": 4.181, "c": 15.354}, "sites": [["Ba", "4e", 0, 0, 0.352], ["Cu", "2a", 0, 0, 0], ["F", "4c", 0, 0.5, 0], ["F", "4d", 0, 0.5, 0.25], ["F", "4e", 0, 0, 0.1206]], "relaxed_in": "r²SCAN", "starting_structure": "a calculated one from the Materials Project"}, "ground_state": {"method": "r²SCAN", "program": "dft", "energy_above_hull_meV_per_atom": 12, "magnetic_order": "antiferromagnetic"}, "notes_on_the_results": {"notes": ["Its energy isn't settled. The crystal itself has a lower form, into which the defect lets it relax. With the atom put back, the supercell of 72 atoms relaxes to 9 meV per atom under the crystal, or 0.67 eV in all. There F has moved furthest, by 0.47 Å, and to within 0.1 Å the space group is Cmce. The electrons or holes that it frees crowd the bands of so small a supercell, which can make its energy far too high. In a supercell of 72 atoms that repeats every 10.1 Å, the calculation gave 8.85 eV for the vacancy, against bcc Ba (space group Im-3m). That is after 1.96 eV was taken off, by an estimate, for electrons or holes that crowd the bands. The vacancy is set against the supercell relaxed without it, which lies 0.67 eV under the undistorted crystal. The cell's net moment changed by 1.51 μB. A lone vacancy's energy in this crystal may be very different, so nothing here counts as a value. A learned potential (PET-OMat) finds the crystal itself ready to distort, as DFT does, so DFT started from the undistorted crystal. There was no general search for other minima, and one may be lower. Four further starting structures for DFT had a new bond between two of the vacancy's anions. Those gave no clearly lower form.", "The remaining notes are on the crystal's structure and ground state.", "The crystal lies 12 meV per atom above another structure of this formula, a measured one (COD 7221242) in space group Cmce.", "Without a U, the gap in r²SCAN of a compound with moments on an open d shell can be several times too narrow."]}, "run_times": {"this_property": ["The learned potential PET-OMat, relaxations of a supercell with a vacancy (71 atoms, 1 defect position): 59 s on 16 vCPUs (AMD EPYC).", "r²SCAN relaxation in a fixed cell, 6 runs (12 k-points, spin-polarised): from 4.1 min (72 atoms, 10 steps) to 7.4 min (71 atoms, 11 steps) on 16 vCPUs (Intel Xeon), summing to 34 min.", "r²SCAN single point, 9 runs (spin-polarised): from 32 s (18 atoms, 48 k-points) to 5.4 min (72 atoms, 48 k-points) on 16 vCPUs (Intel Xeon), summing to 21 min.", "Together these used 15 vCPU-hours.", "Its runs, timed or not, include those on the perfect crystal, but not any shared ones behind its element's energy."]}}